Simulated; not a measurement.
{"formula": "Sc5Bi3", "space_group": "Pnma", "property": "magnetic moments under pressure", "method": {"name": "r²SCAN, from cells of slightly less and more volume with the shape and atoms relaxed, at 0 K", "program": "dft", "known_error": "In our tests of r²SCAN on three strongly magnetic metals, the net moment's fall with pressure was within 12% of the measured one in two of them, but three times too small in YFe₂, and in 29 crystals whose d ln m/d ln V was 1 or more, another meta-GGA found no magnetic order in half, and typically differed by a factor of two in the rest."}, "notes": ["The values leave out spin–orbit coupling."], "caution": "The crystal's structure or ground state is in some doubt; see the notes after the results.", "structure": {"cell": {"a": 11.322, "b": 8.936, "c": 7.814}, "sites": [["Sc", "4c", 0.006, 0.25, 0.0207], ["Sc", "4c", 0.231, 0.25, 0.324], ["Sc", "4c", 0.2878, 0.25, 0.8393], ["Sc", "8d", 0.065, 0.0645, 0.6932], ["Bi", "4c", 0.4746, 0.25, 0.0982], ["Bi", "8d", 0.1755, 0.5091, 0.064]], "relaxed_in": "r²SCAN", "starting_structure": "a calculated one from the Materials Project"}, "values": {"log_moment_slope_with_log_volume": 3.51, "hydrostatic_bulk_modulus_GPa": 68.5}, "ground_state": {"method": "r²SCAN", "program": "dft", "energy_above_hull_meV_per_atom": 0, "magnetic_order": "ferromagnetic", "kind_of_order_is_decided_in_this_method": false}, "notes_on_the_results": {"notes": ["With 2% less and more volume (steps of 0.02 in ln V), and the shape and atoms relaxed, in the same magnetic order, the pressure changes by +1.43 and −1.31 GPa, which is a bulk modulus of 68.5 GPa. Each 1% of volume changes a by 0.36%, b by 0.29% and c by 0.34%.", "The integral of the spin density's size, which is 0.22 μB per atom, changes by −7.25% when squeezed and by +6.79% when stretched, so d ln m/d ln V is 3.51. The net moment changes by −0.114 and +0.107 μB per formula unit.", "The remaining notes are on the crystal's structure and ground state.", "The magnetic order is undecided, since the lowest states are too close to rank with confidence. DFT often gives a metal weak moments that the real one lacks, so this one's may not be real."]}, "run_times": {"this_property": ["r²SCAN relaxation in a fixed cell, 6 runs (32 atoms, 120 k-points, spin-polarised): from 4.0 min (3 steps) to 6.0 min (4 steps) on 16 vCPUs (AMD EPYC), summing to 28 min."]}}